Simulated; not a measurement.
{"material": "amorphous Be₂Ta₂O₇ on 4H-SiC", "family": "amorphous insulators on GaN and silicon carbide", "design": {"channel": "4H-SiC", "host": "Be", "guest": "Ta", "share": 0.5, "nitrogen": 0}, "what": "one periodic stack of amorphous Be₂Ta₂O₇ and 4H-SiC(0001), with two interfaces", "formula": "Be20Ta20C120H24O82Si120", "method": "Quenched from the melt with the learned potential PET-MAD, and partly relaxed in r²SCAN with the channel's inner planes held. The barriers use this stack's line-up, HSE06 edges for the channel, and dielectric-dependent PBE0 edges for the vibrating glass. The channel is two mirrored halves, whose backs are capped with hydrogen and face each other across a gap.", "check_against_measurements": {"summary": "Barriers for holes were compared with 18 photoemission values from three groups, mostly of simple oxides on GaN. A change of insulator within one group's values was 0.63 eV off, against 1.03 eV for predicting no change, but among the metal oxides alone it was hardly better than predicting no change. Barriers for electrons failed the same check (1.6 eV off, no better than no change), and oxynitrides, the interface's own dipole and the other properties are unchecked.", "properties": {"barrier for holes": {"bar": "missed, with an error in a change of 0.63 eV, where 0.5 was allowed and predicting no change gives 1.03", "least_change_taken_as_resolved": "0.65 eV"}}, "failed": {"barrier for electrons": "an error in a change of 1.63 eV, against a bar of 0.50 and 1.60 for predicting no change"}}, "known_limit": "Against 12 measured cases on GaN and SiC, ten of this method's conduction edges were within about 0.8 eV, as often high as low. MgO's was about 3 eV too low, and that of an oxide of Al and Ti 1.5 eV too high. So a change in the barrier for electrons between insulators was no better than predicting none.", "caveats": ["By our own rule, a cell is partly crystallised if its cations' strongest Bragg peak is over half a perfect crystal's. Glassy ones have 0.15 to 0.4 of it, and some lie between.", "The hybrid's gaps of these glasses can miss those of real films by about 2 eV either way. Silica's is 9.9 eV against a measured 8.9 (Afanas'ev and Stesmans, 2000), and MgO's barriers on GaN are 2.3 eV for holes and 0.1 for electrons, against a measured 1.2 and 2.8 (Supardan and colleagues, 2019)."], "quench_ps": 13.8, "partly_crystallised": false, "strongest_bragg_peak_of_the_cations": 0.186, "barriers_ev": {"electrons": 0.02, "holes": 3.044}, "r2scan_gap_at_one_k_point_ev": 2.142, "largest_force_left_ev_angstrom": 0.641, "structure_from_learned_potential": {"lattice_angstrom": [[9.228, 5.328, 0.0], [-9.228, 5.328, 0.0], [0.0, 0.0, 45.048]], "sites_fractional": [["Si", 0.0013, 0.5045, 0.608], ["Si", 0.168, 0.8391, 0.609], ["Si", 0.9987, 0.9974, 0.6098], ["Si", 0.1643, 0.3371, 0.6083], ["Si", 0.3348, 0.67, 0.6066], ["Si", 0.3371, 0.1685, 0.6091], ["Si", 0.4926, 0.4964, 0.609], ["Si", 0.6651, 0.8346, 0.6089], ["Si", 0.4966, 0.0008, 0.6075], ["Si", 0.6653, 0.3384, 0.6083], ["Si", 0.8361, 0.6682, 0.6078], ["Si", 0.8262, 0.1659, 0.6106], ["C", 0.1686, 0.6721, 0.5942], ["C", 0.3328, 0.0024, 0.5938], ["C", 0.167, 0.1681, 0.5965], ["C", 0.3313, 0.5011, 0.5935], ["C", 0.5013, 0.8364, 0.5937], ["C", 0.499, 0.3351, 0.5939], ["C", 0.6642, 0.6659, 0.5961], ["C", 0.8332, 0.0017, 0.5956], ["C", 0.6641, 0.1695, 0.5948], ["C", 0.8324, 0.5008, 0.594], ["C", 0.0009, 0.8348, 0.5938], ["C", 0.9952, 0.3318, 0.5953], ["Si", 0.167, 0.668, 0.5525], ["Si", 0.3331, 0.0004, 0.5524], ["Si", 0.1667, 0.1667, 0.5534], ["Si", 0.333, 0.4999, 0.5522], ["Si", 0.5004, 0.834, 0.5522], ["Si", 0.4997, 0.3334, 0.5525], ["Si", 0.666, 0.6665, 0.5532], ["Si", 0.8335, 0.0006, 0.5533], ["Si", 0.6665, 0.1674, 0.5528], ["Si", 0.833, 0.4999, 0.5524], ["Si", 0.0004, 0.8337, 0.5525], ["Si", 0.9985, 0.3323, 0.553], ["C", 0.1667, 0.5, 0.5386], ["C", 0.3333, 0.8333, 0.5386], ["C", 0.1667, 1.0, 0.5386], ["C", 0.3333, 0.3333, 0.5386], ["C", 0.5, 0.6667, 0.5386], ["C", 0.5, 0.1667, 0.5386], ["C", 0.6667, 0.5, 0.5386], ["C", 0.8333, 0.8333, 0.5386], ["C", 0.6667, 1.0, 0.5386], ["C", 0.8333, 0.3333, 0.5386], ["C", 0.0, 0.6667, 0.5386], ["C", 0.0, 0.1667, 0.5386], ["Si", 0.1667, 0.5, 0.4965], ["Si", 0.3333, 0.8333, 0.4965], ["Si", 0.1667, 1.0, 0.4965], ["Si", 0.3333, 0.3333, 0.4965], ["Si", 0.5, 0.6667, 0.4965], ["Si", 0.5, 0.1667, 0.4965], ["Si", 0.6667, 0.5, 0.4965], ["Si", 0.8333, 0.8333, 0.4965], ["Si", 0.6667, 1.0, 0.4965], ["Si", 0.8333, 0.3333, 0.4965], ["Si", 0.0, 0.6667, 0.4965], ["Si", 0.0, 0.1667, 0.4965], ["C", 0.1667, 0.6667, 0.4825], ["C", 0.3333, 0.0, 0.4825], ["C", 0.1667, 0.1667, 0.4825], ["C", 0.3333, 0.5, 0.4825], ["C", 0.5, 0.8333, 0.4825], ["C", 0.5, 0.3333, 0.4825], ["C", 0.6667, 0.6667, 0.4825], ["C", 0.8333, 0.0, 0.4825], ["C", 0.6667, 0.1667, 0.4825], ["C", 0.8333, 0.5, 0.4825], ["C", 0.0, 0.8333, 0.4825], ["C", 0.0, 0.3333, 0.4825], ["Si", 0.1667, 0.6667, 0.4406], ["Si", 0.3333, 0.0, 0.4406], ["Si", 0.1667, 0.1667, 0.4406], ["Si", 0.3333, 0.5, 0.4406], ["Si", 0.5, 0.8333, 0.4406], ["Si", 0.5, 0.3333, 0.4406], ["Si", 0.6667, 0.6667, 0.4406], ["Si", 0.8333, 0.0, 0.4406], ["Si", 0.6667, 0.1667, 0.4406], ["Si", 0.8333, 0.5, 0.4406], ["Si", 0.0, 0.8333, 0.4406], ["Si", 0.0, 0.3333, 0.4406], ["C", 1.0, 0.5, 0.4268], ["C", 0.1667, 0.8333, 0.4268], ["C", 0.0, 0.0, 0.4268], ["C", 0.1667, 0.3333, 0.4268], ["C", 0.3333, 0.6667, 0.4268], ["C", 0.3333, 0.1667, 0.4268], ["C", 0.5, 0.5, 0.4268], ["C", 0.6667, 0.8333, 0.4268], ["C", 0.5, 1.0, 0.4268], ["C", 0.6667, 0.3333, 0.4268], ["C", 0.8333, 0.6667, 0.4268], ["C", 0.8333, 0.1667, 0.4268], ["Si", 1.0, 0.5, 0.3848], ["Si", 0.1667, 0.8333, 0.3848], ["Si", 0.0, 0.0, 0.3848], ["Si", 0.1667, 0.3333, 0.3848], ["Si", 0.3333, 0.6667, 0.3848], ["Si", 0.3333, 0.1667, 0.3848], ["Si", 0.5, 0.5, 0.3848], ["Si", 0.6667, 0.8333, 0.3848], ["Si", 0.5, 1.0, 0.3848], ["Si", 0.6667, 0.3333, 0.3848], ["Si", 0.8333, 0.6667, 0.3848], ["Si", 0.8333, 0.1667, 0.3848], ["C", 0.1667, 0.6667, 0.3708], ["C", 0.3333, 0.0, 0.3708], ["C", 0.1667, 0.1667, 0.3708], ["C", 0.3333, 0.5, 0.3708], ["C", 0.5, 0.8333, 0.3708], ["C", 0.5, 0.3333, 0.3708], ["C", 0.6667, 0.6667, 0.3708], ["C", 0.8333, 0.0, 0.3708], ["C", 0.6667, 0.1667, 0.3708], ["C", 0.8333, 0.5, 0.3708], ["C", 0.0, 0.8333, 0.3708], ["C", 0.0, 0.3333, 0.3708], ["H", 0.1667, 0.6667, 0.347], ["H", 0.3333, 0.0, 0.347], ["H", 0.1667, 0.1667, 0.347], ["H", 0.3333, 0.5, 0.347], ["H", 0.5, 0.8333, 0.347], ["H", 0.5, 0.3333, 0.347], ["H", 0.6667, 0.6667, 0.347], ["H", 0.8333, 0.0, 0.347], ["H", 0.6667, 0.1667, 0.347], ["H", 0.8333, 0.5, 0.347], ["H", 0.0, 0.8333, 0.347], ["H", 0.0, 0.3333, 0.347], ["Si", 0.0018, 0.5017, 0.9983], ["Si", 0.1713, 0.8409, 0.0005], ["Si", 0.0021, 0.0022, 0.9988], ["Si", 0.1635, 0.3376, 0.9986], ["Si", 0.3324, 0.6705, 0.0007], ["Si", 0.3377, 0.173, 0.0006], ["Si", 0.5009, 0.5066, 0.9989], ["Si", 0.6669, 0.8365, 0.0021], ["Si", 0.5129, 0.0124, 0.9979], ["Si", 0.6684, 0.3405, 0.0018], ["Si", 0.8343, 0.6754, 0.9993], ["Si", 0.8397, 0.179, 0.0022], ["C", 0.1663, 0.6714, 0.0135], ["C", 0.3415, 0.0064, 0.0132], ["C", 0.1676, 0.1695, 0.0127], ["C", 0.333, 0.5033, 0.0135], ["C", 0.5013, 0.8398, 0.0134], ["C", 0.5006, 0.3395, 0.0145], ["C", 0.6679, 0.6708, 0.0145], ["C", 0.8367, 0.0052, 0.0136], ["C", 0.6705, 0.174, 0.0152], ["C", 0.8367, 0.5084, 0.0128], ["C", 0.0025, 0.838, 0.0139], ["C", 0.0032, 0.3401, 0.0157], ["Si", 0.166, 0.6669, 0.0555], ["Si", 0.3355, 0.0011, 0.0555], ["Si", 0.1664, 0.167, 0.0552], ["Si", 0.3329, 0.5002, 0.0554], ["Si", 0.4999, 0.8347, 0.0557], ["Si", 0.4997, 0.3344, 0.056], ["Si", 0.6667, 0.6668, 0.056], ["Si", 0.8347, 0.001, 0.0558], ["Si", 0.6668, 0.1676, 0.0563], ["Si", 0.8345, 0.5018, 0.0553], ["Si", 0.0002, 0.834, 0.0557], ["Si", 0.0009, 0.3349, 0.0563], ["C", 0.1667, 0.5, 0.0697], ["C", 0.3333, 0.8333, 0.0697], ["C", 0.1667, 1.0, 0.0697], ["C", 0.3333, 0.3333, 0.0697], ["C", 0.5, 0.6667, 0.0697], ["C", 0.5, 0.1667, 0.0697], ["C", 0.6667, 0.5, 0.0697], ["C", 0.8333, 0.8333, 0.0697], ["C", 0.6667, 1.0, 0.0697], ["C", 0.8333, 0.3333, 0.0697], ["C", 0.0, 0.6667, 0.0697], ["C", 0.0, 0.1667, 0.0697], ["Si", 0.1667, 0.5, 0.1118], ["Si", 0.3333, 0.8333, 0.1118], ["Si", 0.1667, 1.0, 0.1118], ["Si", 0.3333, 0.3333, 0.1118], ["Si", 0.5, 0.6667, 0.1118], ["Si", 0.5, 0.1667, 0.1118], ["Si", 0.6667, 0.5, 0.1118], ["Si", 0.8333, 0.8333, 0.1118], ["Si", 0.6667, 1.0, 0.1118], ["Si", 0.8333, 0.3333, 0.1118], ["Si", 0.0, 0.6667, 0.1118], ["Si", 0.0, 0.1667, 0.1118], ["C", 0.1667, 0.6667, 0.1258], ["C", 0.3333, 0.0, 0.1258], ["C", 0.1667, 0.1667, 0.1258], ["C", 0.3333, 0.5, 0.1258], ["C", 0.5, 0.8333, 0.1258], ["C", 0.5, 0.3333, 0.1258], ["C", 0.6667, 0.6667, 0.1258], ["C", 0.8333, 0.0, 0.1258], ["C", 0.6667, 0.1667, 0.1258], ["C", 0.8333, 0.5, 0.1258], ["C", 0.0, 0.8333, 0.1258], ["C", 0.0, 0.3333, 0.1258], ["Si", 0.1667, 0.6667, 0.1677], ["Si", 0.3333, 0.0, 0.1677], ["Si", 0.1667, 0.1667, 0.1677], ["Si", 0.3333, 0.5, 0.1677], ["Si", 0.5, 0.8333, 0.1677], ["Si", 0.5, 0.3333, 0.1677], ["Si", 0.6667, 0.6667, 0.1677], ["Si", 0.8333, 0.0, 0.1677], ["Si", 0.6667, 0.1667, 0.1677], ["Si", 0.8333, 0.5, 0.1677], ["Si", 0.0, 0.8333, 0.1677], ["Si", 0.0, 0.3333, 0.1677], ["C", 1.0, 0.5, 0.1815], ["C", 0.1667, 0.8333, 0.1815], ["C", 0.0, 0.0, 0.1815], ["C", 0.1667, 0.3333, 0.1815], ["C", 0.3333, 0.6667, 0.1815], ["C", 0.3333, 0.1667, 0.1815], ["C", 0.5, 0.5, 0.1815], ["C", 0.6667, 0.8333, 0.1815], ["C", 0.5, 1.0, 0.1815], ["C", 0.6667, 0.3333, 0.1815], ["C", 0.8333, 0.6667, 0.1815], ["C", 0.8333, 0.1667, 0.1815], ["Si", 1.0, 0.5, 0.2236], ["Si", 0.1667, 0.8333, 0.2236], ["Si", 0.0, 0.0, 0.2236], ["Si", 0.1667, 0.3333, 0.2236], ["Si", 0.3333, 0.6667, 0.2236], ["Si", 0.3333, 0.1667, 0.2236], ["Si", 0.5, 0.5, 0.2236], ["Si", 0.6667, 0.8333, 0.2236], ["Si", 0.5, 1.0, 0.2236], ["Si", 0.6667, 0.3333, 0.2236], ["Si", 0.8333, 0.6667, 0.2236], ["Si", 0.8333, 0.1667, 0.2236], ["C", 0.1667, 0.6667, 0.2376], ["C", 0.3333, 0.0, 0.2376], ["C", 0.1667, 0.1667, 0.2376], ["C", 0.3333, 0.5, 0.2376], ["C", 0.5, 0.8333, 0.2376], ["C", 0.5, 0.3333, 0.2376], ["C", 0.6667, 0.6667, 0.2376], ["C", 0.8333, 0.0, 0.2376], ["C", 0.6667, 0.1667, 0.2376], ["C", 0.8333, 0.5, 0.2376], ["C", 0.0, 0.8333, 0.2376], ["C", 0.0, 0.3333, 0.2376], ["H", 0.1667, 0.6667, 0.2613], ["H", 0.3333, 0.0, 0.2613], ["H", 0.1667, 0.1667, 0.2613], ["H", 0.3333, 0.5, 0.2613], ["H", 0.5, 0.8333, 0.2613], ["H", 0.5, 0.3333, 0.2613], ["H", 0.6667, 0.6667, 0.2613], ["H", 0.8333, 0.0, 0.2613], ["H", 0.6667, 0.1667, 0.2613], ["H", 0.8333, 0.5, 0.2613], ["H", 0.0, 0.8333, 0.2613], ["H", 0.0, 0.3333, 0.2613], ["Be", 0.0025, 0.3011, 0.8415], ["Ta", 0.7327, 0.5112, 0.7757], ["O", 0.1564, 0.9956, 0.8513], ["O", 0.0148, 0.6775, 0.6918], ["Be", 0.9751, 0.5287, 0.8341], ["Ta", 0.9706, 0.8191, 0.6734], ["O", 0.5889, 0.7771, 0.8609], ["O", 0.5008, 0.6762, 0.8], ["O", 0.9131, 0.6822, 0.8726], ["Ta", 0.2863, 0.5136, 0.671], ["O", 0.8784, 0.8983, 0.8944], ["Ta", 0.5345, 0.2385, 0.9335], ["O", 0.4653, 0.6053, 0.6972], ["O", 0.6626, 0.67, 0.9142], ["O", 0.453, 0.8246, 0.9098], ["O", 0.2371, 0.885, 0.7814], ["O", 0.1326, 0.1299, 0.9144], ["O", 0.3256, 0.6763, 0.9646], ["Ta", 0.6718, 0.8551, 0.8161], ["O", 0.9871, 0.3071, 0.9129], ["Be", 0.721, 0.3325, 0.6732], ["O", 0.9136, 0.6939, 0.7753], ["O", 0.6367, 0.2476, 0.8449], ["O", 0.518, 0.3544, 0.6946], ["O", 0.6095, 0.5436, 0.7488], ["O", 0.1619, 0.555, 0.6926], ["O", 0.1397, 0.5939, 0.9004], ["O", 0.3751, 0.1423, 0.8021], ["O", 0.9949, 0.9752, 0.6457], ["Be", 0.7131, 0.0648, 0.9499], ["O", 0.169, 0.3608, 0.6445], ["O", 0.7934, 0.0184, 0.9261], ["O", 0.0106, 0.5191, 0.6426], ["O", 0.6183, 0.4432, 0.8087], ["O", 0.8691, 0.3773, 0.6876], ["Be", 0.9982, 0.3374, 0.951], ["O", 0.6545, 0.3378, 0.9658], ["O", 0.3249, 0.8695, 0.8648], ["O", 0.0032, 0.4816, 0.963], ["O", 0.0393, 0.2069, 0.8618], ["Ta", 0.305, 0.6471, 0.9236], ["O", 0.7612, 0.918, 0.778], ["O", 0.2623, 0.3471, 0.6975], ["Be", 0.6791, 0.1952, 0.7603], ["O", 0.6705, 0.8451, 0.9653], ["O", 0.1997, 0.5906, 0.7973], ["Ta", 0.5189, 0.9025, 0.8706], ["O", 0.3752, 0.5312, 0.9135], ["O", 0.8258, 0.0369, 0.8278], ["O", 0.1152, 0.6444, 0.7455], ["O", 0.6764, 0.2758, 0.9065], ["Ta", 0.9717, 0.1264, 0.899], ["Be", 0.7068, 0.8515, 0.6779], ["Be", 0.3692, 0.0346, 0.7779], ["O", 0.1791, 0.8653, 0.9643], ["O", 0.7866, 0.1441, 0.6464], ["Be", 0.4832, 0.3831, 0.8816], ["O", 0.8992, 0.4816, 0.8024], ["O", 0.3663, 0.1695, 0.6456], ["O", 0.6226, 0.4998, 0.8659], ["O", 0.4884, 0.992, 0.6443], ["Ta", 0.7977, 0.8327, 0.9374], ["O", 0.5068, 0.5174, 0.9639], ["O", 0.1107, 0.8558, 0.9074], ["Be", 0.5877, 0.3673, 0.8397], ["O", 0.9995, 0.9829, 0.9613], ["O", 0.5521, 0.9557, 0.8264], ["Ta", 0.1306, 0.16, 0.7166], ["O", 0.6763, 0.9733, 0.6902], ["O", 0.3424, 0.1676, 0.9638], ["O", 0.2792, 0.361, 0.8152], ["O", 0.0744, 0.0775, 0.8049], ["O", 0.0878, 0.9811, 0.7037], ["O", 0.0789, 0.6957, 0.8315], ["Ta", 0.1296, 0.8232, 0.8656], ["Be", 0.8661, 0.3266, 0.7986], ["O", 0.8576, 0.6791, 0.6436], ["Ta", 0.3222, 0.5204, 0.791], ["Be", 0.3412, 0.001, 0.6577], ["Ta", 0.8109, 0.175, 0.6994], ["O", 0.6267, 0.1927, 0.693], ["O", 0.1365, 0.3318, 0.9635], ["Be", 0.6286, 0.1316, 0.8218], ["O", 0.3234, 0.469, 0.7519], ["O", 0.8047, 0.7991, 0.6905], ["Be", 0.6786, 0.2197, 0.8755], ["O", 0.3337, 0.2224, 0.7344], ["O", 0.1837, 0.8709, 0.6452], ["Ta", 0.9295, 0.1008, 0.7891], ["O", 0.7112, 0.3578, 0.7537], ["O", 0.5556, 0.0413, 0.9616], ["O", 0.3742, 0.0659, 0.9166], ["O", 0.9862, 0.177, 0.6953], ["Ta", 0.26, 0.1732, 0.8269], ["O", 0.9905, 0.2937, 0.8061], ["O", 0.4872, 0.3709, 0.9156], ["Ta", 0.4628, 0.1572, 0.7158], ["Be", 0.1153, 0.6497, 0.7124], ["Ta", 0.1934, 0.0041, 0.9355], ["Be", 0.4927, 0.3378, 0.6573], ["Ta", 0.0932, 0.6958, 0.7828], ["O", 0.6514, 0.3532, 0.6451], ["Be", 0.6345, 0.9904, 0.656], ["O", 0.4652, 0.4649, 0.645], ["O", 0.6534, 0.8486, 0.645], ["O", 0.6801, 0.0758, 0.8788], ["Ta", 0.7522, 0.7024, 0.8713], ["O", 0.344, 0.663, 0.643], ["O", 0.4941, 0.0895, 0.7532], ["Be", 0.9987, 0.5256, 0.6752], ["O", 0.7898, 0.1698, 0.7398], ["O", 0.3418, 0.0054, 0.6937], ["O", 0.9762, 0.4174, 0.8568], ["O", 0.8431, 0.1936, 0.966], ["Be", 0.5034, 0.5195, 0.9301], ["O", 0.7218, 0.1864, 0.7936], ["O", 0.403, 0.2753, 0.8565], ["O", 0.0425, 0.1542, 0.7525], ["Be", 0.0254, 0.4399, 0.8906], ["O", 0.8281, 0.7043, 0.9632], ["O", 0.7736, 0.7603, 0.8307], ["Ta", 0.4535, 0.459, 0.7213]]}, "structure_after_r2scan": {"lattice_angstrom": [[9.228, 5.328, 0.0], [-9.228, 5.328, 0.0], [0.0, 0.0, 45.048]], "sites_fractional": [["Si", 0.9989, 0.4995, 0.6077], ["Si", 0.1662, 0.8349, 0.6087], ["Si", 0.997, 0.9928, 0.6097], ["Si", 0.1624, 0.332, 0.6079], ["Si", 0.333, 0.6646, 0.6069], ["Si", 0.3355, 0.1644, 0.6088], ["Si", 0.4915, 0.4918, 0.6091], ["Si", 0.6639, 0.8305, 0.6084], ["Si", 0.495, 0.9963, 0.6072], ["Si", 0.6641, 0.3343, 0.6081], ["Si", 0.8349, 0.664, 0.6073], ["Si", 0.8246, 0.1616, 0.6104], ["C", 0.1672, 0.6678, 0.5946], ["C", 0.3314, 0.9985, 0.5937], ["C", 0.1653, 0.1639, 0.5965], ["C", 0.3302, 0.497, 0.5936], ["C", 0.4991, 0.8316, 0.5938], ["C", 0.498, 0.3316, 0.5939], ["C", 0.663, 0.662, 0.5962], ["C", 0.8322, 0.9984, 0.5956], ["C", 0.6628, 0.1658, 0.5949], ["C", 0.8311, 0.4971, 0.5938], ["C", 0.9994, 0.8313, 0.5936], ["C", 0.9939, 0.3279, 0.5952], ["Si", 0.1669, 0.6674, 0.5526], ["Si", 0.333, 0.9998, 0.5522], ["Si", 0.1663, 0.1658, 0.5533], ["Si", 0.3329, 0.4993, 0.5522], ["Si", 0.4998, 0.8331, 0.5522], ["Si", 0.4996, 0.333, 0.5524], ["Si", 0.6657, 0.6656, 0.5531], ["Si", 0.8336, 0.0001, 0.5532], ["Si", 0.6663, 0.1669, 0.5528], ["Si", 0.8327, 0.4992, 0.5523], ["Si", 0.0002, 0.8331, 0.5523], ["Si", 0.9982, 0.3315, 0.5529], ["C", 0.1667, 0.5, 0.5386], ["C", 0.3333, 0.8333, 0.5386], ["C", 0.1667, 1.0, 0.5386], ["C", 0.3333, 0.3333, 0.5386], ["C", 0.5, 0.6667, 0.5386], ["C", 0.5, 0.1667, 0.5386], ["C", 0.6667, 0.5, 0.5386], ["C", 0.8333, 0.8333, 0.5386], ["C", 0.6667, 1.0, 0.5386], ["C", 0.8333, 0.3333, 0.5386], ["C", 0.0, 0.6667, 0.5386], ["C", 0.0, 0.1667, 0.5386], ["Si", 0.1667, 0.5, 0.4965], ["Si", 0.3333, 0.8333, 0.4965], ["Si", 0.1667, 1.0, 0.4965], ["Si", 0.3333, 0.3333, 0.4965], ["Si", 0.5, 0.6667, 0.4965], ["Si", 0.5, 0.1667, 0.4965], ["Si", 0.6667, 0.5, 0.4965], ["Si", 0.8333, 0.8333, 0.4965], ["Si", 0.6667, 1.0, 0.4965], ["Si", 0.8333, 0.3333, 0.4965], ["Si", 0.0, 0.6667, 0.4965], ["Si", 0.0, 0.1667, 0.4965], ["C", 0.1667, 0.6667, 0.4825], ["C", 0.3333, 0.0, 0.4825], ["C", 0.1667, 0.1667, 0.4825], ["C", 0.3333, 0.5, 0.4825], ["C", 0.5, 0.8333, 0.4825], ["C", 0.5, 0.3333, 0.4825], ["C", 0.6667, 0.6667, 0.4825], ["C", 0.8333, 0.0, 0.4825], ["C", 0.6667, 0.1667, 0.4825], ["C", 0.8333, 0.5, 0.4825], ["C", 0.0, 0.8333, 0.4825], ["C", 0.0, 0.3333, 0.4825], ["Si", 0.1667, 0.6667, 0.4406], ["Si", 0.3333, 0.0, 0.4406], ["Si", 0.1667, 0.1667, 0.4406], ["Si", 0.3333, 0.5, 0.4406], ["Si", 0.5, 0.8333, 0.4406], ["Si", 0.5, 0.3333, 0.4406], ["Si", 0.6667, 0.6667, 0.4406], ["Si", 0.8333, 0.0, 0.4406], ["Si", 0.6667, 0.1667, 0.4406], ["Si", 0.8333, 0.5, 0.4406], ["Si", 0.0, 0.8333, 0.4406], ["Si", 0.0, 0.3333, 0.4406], ["C", 1.0, 0.5, 0.4268], ["C", 0.1667, 0.8333, 0.4268], ["C", 0.0, 0.0, 0.4268], ["C", 0.1667, 0.3333, 0.4268], ["C", 0.3333, 0.6667, 0.4268], ["C", 0.3333, 0.1667, 0.4268], ["C", 0.5, 0.5, 0.4268], ["C", 0.6667, 0.8333, 0.4268], ["C", 0.5, 1.0, 0.4268], ["C", 0.6667, 0.3333, 0.4268], ["C", 0.8333, 0.6667, 0.4268], ["C", 0.8333, 0.1667, 0.4268], ["Si", 1.0, 0.5, 0.3848], ["Si", 0.1667, 0.8333, 0.3848], ["Si", 0.0, 0.0, 0.3848], ["Si", 0.1667, 0.3333, 0.3848], ["Si", 0.3333, 0.6667, 0.3848], ["Si", 0.3333, 0.1667, 0.3848], ["Si", 0.5, 0.5, 0.3848], ["Si", 0.6667, 0.8333, 0.3848], ["Si", 0.5, 1.0, 0.3848], ["Si", 0.6667, 0.3333, 0.3848], ["Si", 0.8333, 0.6667, 0.3848], ["Si", 0.8333, 0.1667, 0.3848], ["C", 0.1667, 0.6667, 0.3708], ["C", 0.3333, 0.0, 0.3708], ["C", 0.1667, 0.1667, 0.3708], ["C", 0.3333, 0.5, 0.3708], ["C", 0.5, 0.8333, 0.3708], ["C", 0.5, 0.3333, 0.3708], ["C", 0.6667, 0.6667, 0.3708], ["C", 0.8333, 0.0, 0.3708], ["C", 0.6667, 0.1667, 0.3708], ["C", 0.8333, 0.5, 0.3708], ["C", 0.0, 0.8333, 0.3708], ["C", 0.0, 0.3333, 0.3708], ["H", 0.1667, 0.6667, 0.347], ["H", 0.3333, 0.0, 0.347], ["H", 0.1667, 0.1667, 0.347], ["H", 0.3333, 0.5, 0.347], ["H", 0.5, 0.8333, 0.347], ["H", 0.5, 0.3333, 0.347], ["H", 0.6667, 0.6667, 0.347], ["H", 0.8333, 0.0, 0.347], ["H", 0.6667, 0.1667, 0.347], ["H", 0.8333, 0.5, 0.347], ["H", 0.0, 0.8333, 0.347], ["H", 0.0, 0.3333, 0.347], ["Si", 0.0045, 0.5, 0.9975], ["Si", 0.169, 0.8364, 0.0013], ["Si", 0.002, 0.9985, 0.9987], ["Si", 0.1651, 0.3355, 0.9993], ["Si", 0.3324, 0.6669, 0.0004], ["Si", 0.3361, 0.1662, 0.0002], ["Si", 0.4972, 0.4995, 0.9993], ["Si", 0.6674, 0.836, 0.0017], ["Si", 0.5096, 0.0073, 0.9986], ["Si", 0.6675, 0.3364, 0.0012], ["Si", 0.8333, 0.6719, 0.9993], ["Si", 0.8376, 0.1724, 0.0024], ["C", 0.1663, 0.6677, 0.0134], ["C", 0.3393, 0.0016, 0.0138], ["C", 0.1679, 0.1675, 0.0123], ["C", 0.3325, 0.5004, 0.0139], ["C", 0.5004, 0.8361, 0.0131], ["C", 0.4998, 0.3345, 0.0141], ["C", 0.6653, 0.6674, 0.0136], ["C", 0.8369, 0.0022, 0.014], ["C", 0.6698, 0.1706, 0.0149], ["C", 0.8374, 0.5047, 0.0117], ["C", 0.0008, 0.8344, 0.0142], ["C", 0.0021, 0.3369, 0.015], ["Si", 0.1658, 0.6659, 0.0556], ["Si", 0.3352, 0.0004, 0.0558], ["Si", 0.1665, 0.1666, 0.0552], ["Si", 0.3328, 0.4996, 0.0557], ["Si", 0.4996, 0.834, 0.0557], ["Si", 0.4994, 0.3334, 0.0559], ["Si", 0.6661, 0.6665, 0.0557], ["Si", 0.8347, 0.0004, 0.056], ["Si", 0.6665, 0.1671, 0.0563], ["Si", 0.8348, 0.5012, 0.0551], ["Si", 0.9997, 0.8334, 0.0559], ["Si", 0.0006, 0.3345, 0.0562], ["C", 0.1667, 0.5, 0.0697], ["C", 0.3333, 0.8333, 0.0697], ["C", 0.1667, 1.0, 0.0697], ["C", 0.3333, 0.3333, 0.0697], ["C", 0.5, 0.6667, 0.0697], ["C", 0.5, 0.1667, 0.0697], ["C", 0.6667, 0.5, 0.0697], ["C", 0.8333, 0.8333, 0.0697], ["C", 0.6667, 1.0, 0.0697], ["C", 0.8333, 0.3333, 0.0697], ["C", 0.0, 0.6667, 0.0697], ["C", 0.0, 0.1667, 0.0697], ["Si", 0.1667, 0.5, 0.1118], ["Si", 0.3333, 0.8333, 0.1118], ["Si", 0.1667, 1.0, 0.1118], ["Si", 0.3333, 0.3333, 0.1118], ["Si", 0.5, 0.6667, 0.1118], ["Si", 0.5, 0.1667, 0.1118], ["Si", 0.6667, 0.5, 0.1118], ["Si", 0.8333, 0.8333, 0.1118], ["Si", 0.6667, 1.0, 0.1118], ["Si", 0.8333, 0.3333, 0.1118], ["Si", 0.0, 0.6667, 0.1118], ["Si", 0.0, 0.1667, 0.1118], ["C", 0.1667, 0.6667, 0.1258], ["C", 0.3333, 0.0, 0.1258], ["C", 0.1667, 0.1667, 0.1258], ["C", 0.3333, 0.5, 0.1258], ["C", 0.5, 0.8333, 0.1258], ["C", 0.5, 0.3333, 0.1258], ["C", 0.6667, 0.6667, 0.1258], ["C", 0.8333, 0.0, 0.1258], ["C", 0.6667, 0.1667, 0.1258], ["C", 0.8333, 0.5, 0.1258], ["C", 0.0, 0.8333, 0.1258], ["C", 0.0, 0.3333, 0.1258], ["Si", 0.1667, 0.6667, 0.1677], ["Si", 0.3333, 0.0, 0.1677], ["Si", 0.1667, 0.1667, 0.1677], ["Si", 0.3333, 0.5, 0.1677], ["Si", 0.5, 0.8333, 0.1677], ["Si", 0.5, 0.3333, 0.1677], ["Si", 0.6667, 0.6667, 0.1677], ["Si", 0.8333, 0.0, 0.1677], ["Si", 0.6667, 0.1667, 0.1677], ["Si", 0.8333, 0.5, 0.1677], ["Si", 0.0, 0.8333, 0.1677], ["Si", 0.0, 0.3333, 0.1677], ["C", 1.0, 0.5, 0.1815], ["C", 0.1667, 0.8333, 0.1815], ["C", 0.0, 0.0, 0.1815], ["C", 0.1667, 0.3333, 0.1815], ["C", 0.3333, 0.6667, 0.1815], ["C", 0.3333, 0.1667, 0.1815], ["C", 0.5, 0.5, 0.1815], ["C", 0.6667, 0.8333, 0.1815], ["C", 0.5, 1.0, 0.1815], ["C", 0.6667, 0.3333, 0.1815], ["C", 0.8333, 0.6667, 0.1815], ["C", 0.8333, 0.1667, 0.1815], ["Si", 1.0, 0.5, 0.2236], ["Si", 0.1667, 0.8333, 0.2236], ["Si", 0.0, 0.0, 0.2236], ["Si", 0.1667, 0.3333, 0.2236], ["Si", 0.3333, 0.6667, 0.2236], ["Si", 0.3333, 0.1667, 0.2236], ["Si", 0.5, 0.5, 0.2236], ["Si", 0.6667, 0.8333, 0.2236], ["Si", 0.5, 1.0, 0.2236], ["Si", 0.6667, 0.3333, 0.2236], ["Si", 0.8333, 0.6667, 0.2236], ["Si", 0.8333, 0.1667, 0.2236], ["C", 0.1667, 0.6667, 0.2376], ["C", 0.3333, 0.0, 0.2376], ["C", 0.1667, 0.1667, 0.2376], ["C", 0.3333, 0.5, 0.2376], ["C", 0.5, 0.8333, 0.2376], ["C", 0.5, 0.3333, 0.2376], ["C", 0.6667, 0.6667, 0.2376], ["C", 0.8333, 0.0, 0.2376], ["C", 0.6667, 0.1667, 0.2376], ["C", 0.8333, 0.5, 0.2376], ["C", 0.0, 0.8333, 0.2376], ["C", 0.0, 0.3333, 0.2376], ["H", 0.1667, 0.6667, 0.2613], ["H", 0.3333, 0.0, 0.2613], ["H", 0.1667, 0.1667, 0.2613], ["H", 0.3333, 0.5, 0.2613], ["H", 0.5, 0.8333, 0.2613], ["H", 0.5, 0.3333, 0.2613], ["H", 0.6667, 0.6667, 0.2613], ["H", 0.8333, 0.0, 0.2613], ["H", 0.6667, 0.1667, 0.2613], ["H", 0.8333, 0.5, 0.2613], ["H", 0.0, 0.8333, 0.2613], ["H", 0.0, 0.3333, 0.2613], ["Be", 0.9716, 0.2363, 0.8417], ["Ta", 0.7008, 0.4503, 0.7768], ["O", 0.1331, 0.9234, 0.8523], ["O", 0.0121, 0.665, 0.6923], ["Be", 0.9363, 0.457, 0.8323], ["Ta", 0.9697, 0.8086, 0.6728], ["O", 0.5577, 0.7085, 0.8612], ["O", 0.4661, 0.6115, 0.8026], ["O", 0.8799, 0.6436, 0.8772], ["Ta", 0.284, 0.5, 0.671], ["O", 0.934, 0.9051, 0.9041], ["Ta", 0.5322, 0.2011, 0.9357], ["O", 0.4575, 0.586, 0.6989], ["O", 0.6686, 0.6757, 0.9105], ["O", 0.3789, 0.7272, 0.9096], ["O", 0.2109, 0.8183, 0.7815], ["O", 0.1653, 0.1385, 0.9155], ["O", 0.3205, 0.66, 0.9642], ["Ta", 0.6402, 0.7947, 0.8174], ["O", 0.9965, 0.3, 0.9144], ["Be", 0.7149, 0.3153, 0.6727], ["O", 0.8837, 0.6303, 0.777], ["O", 0.6051, 0.1787, 0.8456], ["O", 0.513, 0.339, 0.6954], ["O", 0.5919, 0.5075, 0.7518], ["O", 0.1554, 0.5374, 0.6923], ["O", 0.0989, 0.5633, 0.8964], ["O", 0.3511, 0.0696, 0.8039], ["O", 0.9906, 0.9656, 0.6456], ["Be", 0.7119, 0.0308, 0.9508], ["O", 0.1662, 0.3504, 0.6444], ["O", 0.7964, 0.0093, 0.9233], ["O", 0.0026, 0.5068, 0.6425], ["O", 0.5878, 0.3776, 0.8097], ["O", 0.8628, 0.3648, 0.6883], ["Be", 0.9865, 0.3161, 0.9518], ["O", 0.6562, 0.3296, 0.965], ["O", 0.2866, 0.7899, 0.8601], ["O", 0.0171, 0.4811, 0.9609], ["O", 0.0249, 0.1587, 0.863], ["Ta", 0.2266, 0.5589, 0.9292], ["O", 0.7368, 0.8569, 0.7794], ["O", 0.2564, 0.3284, 0.6976], ["Be", 0.6425, 0.1346, 0.7609], ["O", 0.6783, 0.8628, 0.9648], ["O", 0.1628, 0.5221, 0.7987], ["Ta", 0.4654, 0.816, 0.8735], ["O", 0.3146, 0.46, 0.9167], ["O", 0.8027, 0.9736, 0.8293], ["O", 0.0769, 0.5806, 0.7457], ["O", 0.6621, 0.2384, 0.9057], ["Ta", 0.9901, 0.1125, 0.9026], ["Be", 0.7069, 0.8427, 0.6769], ["Be", 0.3436, 0.9682, 0.7778], ["O", 0.1711, 0.8511, 0.9652], ["O", 0.7836, 0.137, 0.6465], ["Be", 0.4529, 0.3155, 0.8834], ["O", 0.8634, 0.4073, 0.8006], ["O", 0.3648, 0.163, 0.6452], ["O", 0.5923, 0.4265, 0.8659], ["O", 0.4853, 0.9842, 0.6441], ["Ta", 0.7967, 0.8209, 0.9363], ["O", 0.4907, 0.4957, 0.9638], ["O", 0.1155, 0.8194, 0.9087], ["Be", 0.5556, 0.2953, 0.84], ["O", 0.0003, 0.9805, 0.9615], ["O", 0.5263, 0.8906, 0.8282], ["Ta", 0.1254, 0.1446, 0.7187], ["O", 0.6737, 0.9613, 0.6897], ["O", 0.3404, 0.1495, 0.9637], ["O", 0.2486, 0.2855, 0.8143], ["O", 0.0499, 0.9982, 0.8053], ["O", 0.0859, 0.9727, 0.7033], ["O", 0.0262, 0.6232, 0.8326], ["Ta", 0.0946, 0.7449, 0.8686], ["Be", 0.8315, 0.2522, 0.798], ["O", 0.8581, 0.6709, 0.6432], ["Ta", 0.2895, 0.454, 0.7929], ["Be", 0.3391, 0.9961, 0.6572], ["Ta", 0.8045, 0.1609, 0.7001], ["O", 0.6199, 0.1765, 0.6924], ["O", 0.1414, 0.3364, 0.9634], ["Be", 0.5939, 0.0614, 0.8227], ["O", 0.3025, 0.425, 0.7531], ["O", 0.8031, 0.7887, 0.6897], ["Be", 0.6297, 0.1474, 0.8774], ["O", 0.3281, 0.2003, 0.7349], ["O", 0.1803, 0.8652, 0.645], ["Ta", 0.91, 0.0316, 0.7905], ["O", 0.6545, 0.2922, 0.7523], ["O", 0.5516, 0.0353, 0.9616], ["O", 0.3673, 0.0347, 0.9174], ["O", 0.983, 0.1685, 0.6982], ["Ta", 0.2329, 0.0983, 0.8282], ["O", 0.9562, 0.2222, 0.8067], ["O", 0.4681, 0.3287, 0.9173], ["Ta", 0.461, 0.1381, 0.7177], ["Be", 0.0976, 0.6181, 0.7132], ["Ta", 0.1845, 0.9774, 0.9341], ["Be", 0.4895, 0.3279, 0.6575], ["Ta", 0.0632, 0.6314, 0.7837], ["O", 0.6492, 0.3454, 0.6451], ["Be", 0.6313, 0.9823, 0.6557], ["O", 0.4622, 0.4568, 0.6453], ["O", 0.6513, 0.8417, 0.6445], ["O", 0.6022, 0.9957, 0.8845], ["Ta", 0.7033, 0.6264, 0.8702], ["O", 0.3411, 0.6515, 0.6435], ["O", 0.4626, 0.0291, 0.7525], ["Be", 0.9923, 0.5108, 0.6748], ["O", 0.7696, 0.1394, 0.7401], ["O", 0.3397, 0.9993, 0.6931], ["O", 0.9448, 0.3542, 0.8558], ["O", 0.8413, 0.178, 0.9657], ["Be", 0.421, 0.4277, 0.9347], ["O", 0.6817, 0.1193, 0.7937], ["O", 0.3732, 0.2084, 0.858], ["O", 0.0261, 0.1137, 0.755], ["Be", 0.9972, 0.4027, 0.8885], ["O", 0.8231, 0.6958, 0.9631], ["O", 0.7415, 0.694, 0.8307], ["Ta", 0.4439, 0.4356, 0.7219]]}, "definitions": "The barrier for holes is the channel's valence edge less the insulator's, and that for electrons is the insulator's conduction edge less the channel's. By our own rule, the glass's valence edge passes over one filled level for every 20 anions, which in oxides usually puts it 0.2 to 0.7 eV under the highest, and with nitrogen can put it further. Its conduction edge passes over up to as many empty levels that are spread over fewer than ten atoms.", "run_times": ["r²SCAN and HSE06 on the channel's crystal (8 atoms): 8 s on 16 vCPUs (Intel Xeon).", "melt, quench and vibrations of the glass with PET-MAD, 6 runs (110 atoms): 1,181 to 3,179 s each on 4 vCPUs (AMD EPYC, Intel Xeon).", "r²SCAN relaxation of the glass in the DFT code, 6 runs (110 atoms): 138 to 606 s each on 16 vCPUs (AMD EPYC, Intel Xeon).", "levels of the glass in the DFT code, once with HSE06 and twice with dielectric-dependent PBE0, 6 runs (110 atoms): 315 to 373 s each on 16 vCPUs (AMD EPYC, Intel Xeon).", "melt and quench of the insulator on the channel with PET-MAD, 10 runs (290 atoms): 1,152 to 1,842 s each on 16 vCPUs (AMD EPYC, Intel Xeon).", "r²SCAN relaxation of the stack in the DFT code, 10 runs (386 atoms): 238 to 728 s each on 16 vCPUs (Intel Xeon)."]}